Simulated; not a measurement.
{"formula": "Zr4GaAsN2", "space_group": "P-6m2", "property": "Bader charges", "method": {"name": "r²SCAN, with Bader's analysis of the density", "program": "our DFT code", "known_error": "In our tests on over 100 crystals, our DFT code's and VASP's mean charges of an element differed by 0.01 e in the median, and by about 0.3 e at most, in perchlorates, where our DFT code's match a calculation with all the electrons."}, "notes": ["Sites are numbered by element in the order of the structure's list, and are given only where an element's atoms differ by 0.05 e or more.", "A Bader charge is not an oxidation state: in a salt it's usually smaller, and in an alloy it also counts how the atoms share the space.", "Our own script averages the atoms' charges, and gives any maximum of the density on a bond between two like atoms of a non-metal or metalloid to those atoms.", "Electrons between the atoms, as in an electride, count as an atom's unless the density has a maximum there."], "values": {"mean_charges_e": {"Zr": 1.65, "Ga": -1.17, "As": -1.47, "N": -1.97}, "charges_of_unlike_sites_e": {"Zr1": 1.71, "Zr2": 1.58}, "mean_basin_volumes_Å3": {"Zr": 13.7, "Ga": 24.8, "As": 22.6, "N": 13.0}}, "structure": {"cell": {"a": 3.36, "c": 13.105}, "sites": [["Zr", "2g", 0, 0, 0.3554], ["Zr", "2h", "1/3", "2/3", 0.1672], ["Ga", "1a", 0, 0, 0], ["As", "1d", "1/3", "2/3", 0.5], ["N", "2i", "2/3", "1/3", 0.2594]], "relaxed_in": "r²SCAN", "starting_structure": "a calculated one from the Open Quantum Materials Database"}, "ground_state": {"method": "r²SCAN", "program": "our DFT code", "energy_above_hull_meV_per_atom": 112, "magnetic_order": "none"}, "run_times": {"this_property": ["Our DFT code, r²SCAN single point with Bader charges (8 atoms, 900 k-points): 28 s on 4 vCPUs (AMD EPYC)."]}}